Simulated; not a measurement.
{"formula": "KNa(SH)2", "space_group": "C2/m", "property": "relaxed structure and formation energy", "method": {"name": "r²SCAN+rVV10", "program": "dft", "known_error": "On layered crystals in our tests, it missed measured formation enthalpies by 0.08 eV per atom and volumes by 1.9% on average. Its competing phases and elements may have used any of our builds. Put on one zero, their energies agreed within 0.13 meV per atom in nine of ten, but about one magnetic run in fifty ended in another state."}, "notes": ["The hull is built from a list of measured and predicted phases of these elements, in the same method. Most of those were relaxed by a learned potential and then loosely by DFT, which in a few left the potential's cell as it was.", "The formation energy leaves out zero-point energy, which matters with so much hydrogen.", "The formation energy is relative to bcc K, bcc Na, H₂ molecules and orthorhombic S₈.", "Our list of phases has no other structure of this formula, so none was compared.", "The gap in r²SCAN+rVV10 is typically 20 to 30% too narrow, by our tests."], "values": {"formation_energy_eV_per_atom": -0.86, "energy_above_hull_meV_per_atom": 10, "cohesive_energy_eV_per_atom": 3.01, "band_gap_eV": 3.74, "gap_is_direct": true, "least_direct_gap_eV": 3.74, "density_g_per_cm3": 1.86, "volume_Å3_per_atom": 19.04, "magnetic_order": "none", "dimensions_of_bonding": 3, "is_polar": false, "nearest_neighbours_Å": {"H–S": 1.35, "Na–S": 2.98, "K–S": 3.19}, "neighbours": {"K": "6 S (2 at 3.19 and 4 at 3.22 Å) [KS₆ octahedron, angles 76 to 104°]", "Na": "6 S at 2.98 Å [NaS₆ octahedron, angles 83 to 97°]", "H": "1 S at 1.35 Å, facing 2 S at 2.94 Å (S–H···S 131°)", "S": "1 H at 1.35 Å, 3 Na at 2.98 Å and 3 K (1 at 3.19 and 2 at 3.22 Å)"}, "shortest_distances_of_other_pairs_Å": {"K–Na": 3.93, "K–K": 3.96, "Na–Na": 3.96}, "lowest_mixture_of_other_formulas": [{"formula": "KSH", "space_group": "P2_1/m", "share_of_atoms": 0.5, "formation_energy_eV_per_atom": -0.92, "structure_is_from": "the Materials Project"}, {"formula": "NaSH", "space_group": "P2_1/m", "share_of_atoms": 0.5, "formation_energy_eV_per_atom": -0.82, "structure_is_from": "the Materials Project"}], "energy_above_that_mixture_meV_per_atom": 10}, "structure": {"cell": {"a": 6.579, "b": 4.416, "c": 7.865, "beta": 90.34}, "sites": [["K", "2a", 0, 0, 0], ["Na", "2c", 0, 0, 0.5], ["H", "4i", 0.4344, 0, 0.7127], ["S", "4i", 0.3611, 0, 0.2734]], "relaxed_in": "r²SCAN+rVV10", "before_relaxation": {"source": "a calculated one from the Open Quantum Materials Database", "space_group": "C2", "cell": {"a": 6.29, "b": 6.028, "c": 7.928, "beta": 92.91}, "sites": [["K", "2a", 0, 0, 0], ["Na", "2b", 0, 0.9702, 0.5], ["H", "4c", 0.0804, 0.5499, 0.2582], ["S", "4c", 0.2302, 0.7115, 0.278]]}}, "notes_on_the_results": {"notes": ["DFT reaches this structure both by itself and after a learned potential has taken the relaxation's first steps. No distortion of lower symmetry was looked for, except any that an order of spins or orbitals brings, so the crystal may be unstable against one.", "The crystal's relaxation began in space group C2 with 6 atoms in the primitive cell, and ended within 0.03 Å of the higher symmetry of space group C2/m.", "Through its 6 S, Na shares edges with 6 Na. That count leaves out K.", "No moments survive from a start with parallel spins.", "The band gap is direct, at Γ."]}, "run_times": {"relaxation_and_ground_state": ["The learned potential PET-MAD, first guess at the structure, which DFT may not use (6 atoms): 13 s on 4 vCPUs (Intel Xeon).", "r²SCAN+rVV10 single point, 3 runs (6 atoms): from 15 s (336 k-points) to 21 s (64 k-points, spin-polarised) on 4 vCPUs (Intel Xeon), summing to 54 s.", "r²SCAN+rVV10 relaxation, 4 runs (6 atoms): from 6 s (50 k-points, 2 steps) to 22 s (48 k-points, 15 steps) on 4 vCPUs (Intel Xeon), summing to 54 s.", "r²SCAN+rVV10 single point with band energies, 2 runs (6 atoms, 96 k-points): 9 s (bands at 164 k-points) and 10 s (bands at 5 k-points) on 4 vCPUs (Intel Xeon).", "Together these used 9.3 vCPU-minutes."]}}